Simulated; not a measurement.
{"formula": "Fr2KMn2F7", "space_group": "I4/mmm", "property": "effective masses", "method": {"name": "r²SCAN+U without spin–orbit coupling or phonons, as the bare bands' conductivity masses, averaged over each edge's carriers at 300 K", "program": "The DFT code and BoltzTraP2 26.3.1"}, "notes": ["A carrier's mass is the harmonic mean over directions.", "The distance to the next band is the least at one k-point, among the states within 0.1 eV of the edge.", "The masses are averaged over magnetic domains.", "The moments are held in their order, which a real crystal may have lost at 300 K. Another order, even of nearly the same energy, can halve or double a heavy mass.", "Values are capped at 50 mₑ. A heavier mass is only rough, and the interpolation's noise can make it far too light.", "These masses can depend strongly on the U, and with the same U two codes differed by a quarter in one of our tests. Real carriers in such a crystal may hop as small polarons, which are left out.", "The remaining notes are on the crystal's structure and ground state.", "Nearly all the compounds of Fr from which the hull is built are copies of like elements' compounds, so a missing competing phase is likelier than usual.", "In our tests on five chlorides and bromides, the gap in r²SCAN with a U was up to 1.5 eV too narrow. We have tested no fluoride, whose gap may be several eV too narrow.", "r²SCAN+U can choose the wrong magnetic order, or give one to a crystal that really has none."], "caution": "Some of these results are doubtful; see the notes after them.", "structure": {"cell": {"a": 4.305, "c": 23.544}, "sites": [["Fr", "4e", 0, 0, 0.1839], ["K", "2a", 0, 0, 0], ["Mn", "4e", 0, 0, 0.4119], ["F", "2b", 0, 0, 0.5], ["F", "4e", 0, 0, 0.3226], ["F", "8g", 0, 0.5, 0.0857]], "relaxed_in": "r²SCAN+U (U = 1.7 eV on Mn)", "starting_structure": "a guess, made by putting other elements into another crystal's structure, with its cell estimated from like compounds, by learned potentials and a fit to DFT's volumes"}, "values": {"electron_mass_mₑ": 0.44, "electron_masses_by_direction_mₑ": {"in the ab plane": 0.41, "along c": 0.49}, "electron_density_of_states_mass_mₑ": 0.43, "effective_density_of_conduction_states_at_300_K_per_cm3": 7.1e+18, "distance_to_the_next_conduction_band_of_its_spin_eV": 1.1, "hole_mass_mₑ": 36, "hole_masses_by_direction_mₑ": {"in the ab plane": 27, "along c": "over 50"}, "hole_density_of_states_mass_mₑ": 24, "effective_density_of_valence_states_at_300_K_per_cm3": 2.9e+21, "distance_to_the_next_valence_band_of_its_spin_eV": 0.0}, "ground_state": {"method": "r²SCAN+U", "program": "dft", "energy_above_hull_meV_per_atom": 4, "magnetic_order": "antiferromagnetic"}, "notes_on_the_results": {"notes": ["Holes: 27.4 mₑ in the ab plane and 93 along c, with a harmonic mean of 35.8. Their density-of-states mass, with all bands and valleys, is 23.9 mₑ. At the edge's own wavevector, the next band of its spin lies 0.07 eV lower. Among the states within 0.1 eV of the edge, that vertical distance falls to zero.", "The magnetic cell is twice as large as the crystal's primitive cell. That folds the bands, so the next band can be the same one, brought from another wavevector."], "on_the_method": {"known_error": "We have no test on magnets or on bands as narrow as its holes', whose masses depend strongly on the functional and the U, and whose real carriers often hop as small polarons."}}, "run_times": {"this_property": ["r²SCAN+U single point with band energies, 6 runs (24 atoms, 100 k-points, spin-polarised): from 29 s (bands at 34 k-points) to 5.0 min (bands at 320 k-points) on 16 vCPUs, summing to 14 min.", "BoltzTraP2, band interpolation and Boltzmann transport (24 atoms, 10 bands, 329 irreducible k-points): 9 s on 4 vCPUs (AMD EPYC).", "Together these used 3.7 vCPU-hours."]}}